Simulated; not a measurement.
{"formula": "Rb2VCl4F2", "space_group": "C2/m", "property": "band gap", "method": {"name": "HSE06, without phonons or spin–orbit coupling", "program": "dft", "known_error": "In our tests on 44 magnetic insulators of 3d metals, HSE06 missed the measured gap, mostly an edge of absorption, by 0.7 eV on average, and was usually too wide."}, "notes": ["Whether the gap is direct is judged in the zone of the magnetic cell, which is twice as large as the crystal's primitive cell and folds its bands.", "Excitations within a partly filled d shell can absorb light far below this gap.", "The remaining notes are on the crystal's structure and ground state.", "r²SCAN+U+rVV10 can choose the wrong magnetic order, or give one to a crystal that really has none.", "A U can give moments to a compound with one d electron that really has none, as it does the metal SrVO₃, and VO₂, whose ions really pair."], "structure": {"cell": {"a": 8.958, "b": 9.88, "c": 6.651, "beta": 132.01}, "sites": [["Rb", "4g", 0, 0.2201, 0], ["V", "2c", 0, 0, 0.5], ["Cl", "4h", 0, 0.2383, 0.5], ["Cl", "4i", 0.2752, 0, 0.9692], ["F", "4i", 0.1622, 0, 0.4331]], "relaxed_in": "r²SCAN+U+rVV10 (U = 1 eV on V)", "starting_structure": "a calculated one, made by putting other elements into a structure from the Materials Project or the Crystallography Open Database and relaxing it with the learned potential PET-OMat"}, "values": {"band_gap_eV": 3.01, "gap_type": "direct", "least_direct_gap_eV": 3.01, "sizes_of_the_largest_moments_within_atomic_spheres_μB": {"V": 0.75}}, "ground_state": {"method": "r²SCAN+U+rVV10", "program": "dft", "energy_above_hull_meV_per_atom": 0, "band_gap_eV": 1.68, "magnetic_order": "antiferromagnetic"}, "run_times": {"this_property": ["HSE06 single point with band energies (18 atoms, 18 k-points, bands at 5 k-points, spin-polarised): 37 s on 16 vCPUs (AMD EPYC)."]}}